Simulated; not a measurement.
{"formula": "Ba2PtZn3", "space_group": "Fmmm", "property": "Bader charges", "method": {"name": "r²SCAN, with Bader's analysis of the density", "program": "our DFT code", "known_error": "In our tests on over 100 crystals, our DFT code's and VASP's mean charges of an element differed by 0.01 e in the median, and by about 0.3 e at most, in perchlorates, where our DFT code's match a calculation with all the electrons."}, "notes": ["Sites are numbered by element in the order of the structure's list, and are given only where an element's atoms differ by 0.05 e or more.", "A Bader charge is not an oxidation state: in a salt it's usually smaller, and in an alloy it also counts how the atoms share the space.", "Our own script averages the atoms' charges, and gives any maximum of the density on a bond between two like atoms of a non-metal or metalloid to those atoms.", "Electrons between the atoms, as in an electride, count as an atom's unless the density has a maximum there.", "The values leave out spin–orbit coupling."], "values": {"mean_charges_e": {"Ba": 1.21, "Pt": -1.38, "Zn": -0.34}, "charges_of_unlike_sites_e": {"Zn1": -0.3, "Zn2": -0.36}, "mean_basin_volumes_Å3": {"Ba": 28.4, "Pt": 32.8, "Zn": 24.2}}, "structure": {"cell": {"a": 9.132, "b": 9.164, "c": 15.494}, "sites": [["Ba", "8f", 0.25, 0.25, 0.25], ["Ba", "8g", 0.2433, 0, 0], ["Pt", "8i", 0, 0, 0.1641], ["Zn", "8i", 0, 0, 0.3292], ["Zn", "16m", 0, 0.2469, 0.0854]], "relaxed_in": "r²SCAN", "starting_structure": "a calculated one from the Alexandria database"}, "ground_state": {"method": "r²SCAN", "program": "our DFT code", "energy_above_hull_meV_per_atom": 46, "magnetic_order": "none"}, "run_times": {"this_property": ["Our DFT code, r²SCAN single point with Bader charges (12 atoms, 288 k-points): 18 s on 16 vCPUs (AMD EPYC)."]}}